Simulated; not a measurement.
{"formula": "Hf2(CN2)N2", "space_group": "P-3m1", "property": "refractive index and optical absorption", "method": {"name": "r²SCAN by independent particles, moved to HSE06's gap, without excitons, local fields, phonons or spin–orbit coupling", "program": "dft", "known_error": "In our tests on 54 crystals with direct gaps over 1.2 eV, it missed the refractive index measured below the gap by 3% on average, while Abbe numbers were about a quarter too high, and absorption near the edge was often only half the measured."}, "notes": ["The onsets share the error of HSE06's gap. In our tests on 150 semiconductors to which it gave 1 to 4 eV, HSE06 missed the measured gap by 0.3 eV on average, and was up to about 1 eV too narrow in ionic ones.", "The remaining notes are on the crystal's structure and ground state.", "The gap in r²SCAN is typically 20 to 30% too narrow, by our tests."], "values": {"refractive_index_at_long_wavelengths": 2.39, "electronic_permittivity": 5.72, "refractive_index_at_589_nm": 2.47, "refractive_index_at_589_nm_by_polarisation": {"across c": 2.34, "along c": 2.72}, "birefringence_at_long_wavelengths": 0.343, "birefringence_at_589_nm": 0.386, "abbe_number": 24, "onset_of_direct_absorption_at_1_per_μm_eV": 4.22, "onset_above_band_gap_eV": 0.68, "onset_of_direct_absorption_at_10_per_μm_eV": 4.73, "direct_absorption_at_589_nm_per_μm": 0, "efficiency_of_an_ideal_solar_cell_0.5_μm_thick_by_direct_absorption_percent": 0.0}, "structure": {"cell": {"a": 3.515, "c": 8.041}, "sites": [["Hf", "2d", "1/3", "2/3", 0.3358], ["C", "1a", 0, 0, 0], ["N", "2c", 0, 0, 0.1524], ["N", "2d", "1/3", "2/3", 0.6057]], "relaxed_in": "r²SCAN", "starting_structure": "a calculated one, made by putting other elements into a structure from the Materials Project or the Crystallography Open Database and relaxing it with the learned potential PET-OMat"}, "ground_state": {"method": "r²SCAN", "program": "dft", "energy_above_hull_meV_per_atom": 0, "magnetic_order": "none"}, "notes_on_the_results": {"notes": ["Every transition is moved up by 0.79 eV, which makes the least direct gap 3.87 eV, as in HSE06. The band gap in HSE06 is 3.54 eV, and without phonons nothing is absorbed between the two.", "The transition across r²SCAN's least direct gap, at K, is weak: its Kane energy 2|p|²/m is 0.03 eV, as a mean over polarisations (0.00 across c and 0.10 along c). The first transition at that point whose mean Kane energy is 1 eV or more lies 1.62 eV higher.", "Direct absorption that is under 1 per μm, but can still matter in a thick piece, begins at the least direct gap of 3.87 eV.", "Some polarisation reaches 1 per μm at 3.98 eV, and at 4.44 eV all of them do, a spread of 0.46 eV. By axis, it is first reached at 4.44 eV across c and 3.98 eV along c.", "Up to 11 eV, the mean ε₂, smoothed, has peaks of 8.8 at 5.6 eV, 8.8 at 7.0 eV and 7.2 at 9.6 eV."]}, "run_times": {"this_property": ["HSE06 single point with band energies (7 atoms, 144 k-points, bands at 1 k-point): 29 s on 16 vCPUs (AMD EPYC).", "r²SCAN single point with independent-particle optics, 2 runs (7 atoms, 243 k-points): 3 s (1 k-point for the optics, 22 empty bands) and 2.7 min (31 empty bands) on 4 vCPUs (AMD EPYC).", "Together these used 19 vCPU-minutes."]}}